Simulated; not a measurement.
{"material": "amorphous Si₈₈Zr₁₂ oxynitride with 78% N", "nominal_atomic_percent": {"N": 46.02, "O": 12.98, "Si": 36.08, "Zr": 4.92}, "how_its_cells_were_made": "The learned potential PET-MAD-S 1.6 cooled 6 melts of about 100 atoms (starting temperature 3700 to 4300 K) at 82 to 94 K/ps, with its pressure corrected to DFT's, to 45% of their starting temperature, and then to 300 K in a few ps. VASP, in r²SCAN+rVV10 without spin, then relaxed each glass's atoms and volume at 0 K. Springs kept the hot anions from pairing. So fast a quench leaves more disorder than a real glass has, and the composition may really crystallise or unmix.", "cell": "Number 1 of 6. One cell's values scatter about the glass's.", "atoms_in_the_cell": {"N": 46, "O": 13, "Si": 36, "Zr": 5}, "structure": {"method": "A learned potential's quench, last relaxed in r²SCAN+rVV10 by our DFT code.", "cubic_cell_side_angstrom": 10.474, "positions_angstrom": {"N": [[3.52, 9.81, 6.31], [10.23, 1.89, 8.77], [6.4, 0.91, 1.97], [2.65, 1.09, 8.51], [7.36, 10.02, 4.22], [7.47, 2.16, 7.92], [1.44, 7.47, 8.9], [6.49, 7.89, 9.57], [9.3, 7.65, 3.7], [2.25, 7.99, 0.95], [0.15, 6.07, 1.76], [7.83, 5.86, 0.42], [9.6, 3.66, 0.73], [7.88, 6.02, 8.0], [5.75, 5.08, 8.99], [3.55, 2.11, 5.26], [6.9, 3.37, 1.65], [1.06, 2.72, 5.78], [9.22, 2.32, 3.42], [9.93, 5.3, 4.81], [1.45, 2.1, 0.27], [5.77, 5.85, 2.66], [8.43, 4.93, 2.8], [4.29, 6.98, 4.71], [5.64, 8.25, 6.73], [10.18, 6.97, 7.1], [8.27, 8.82, 6.53], [5.47, 0.04, 8.25], [7.6, 10.4, 9.9], [4.25, 3.76, 3.53], [2.2, 4.75, 4.97], [6.84, 5.25, 5.35], [6.45, 2.25, 4.6], [0.28, 9.81, 7.75], [9.25, 8.02, 9.53], [4.85, 3.84, 6.5], [1.73, 2.5, 3.01], [9.18, 3.65, 6.55], [6.89, 7.67, 4.37], [1.58, 7.34, 3.71], [3.9, 2.07, 0.88], [2.56, 7.14, 6.39], [3.31, 3.67, 9.04], [3.83, 8.78, 8.88], [0.83, 9.94, 10.14], [7.93, 9.07, 1.55]], "O": [[2.51, 0.11, 1.74], [10.43, 9.6, 5.0], [2.9, 5.65, 2.22], [0.36, 9.38, 2.39], [2.02, 0.14, 4.28], [1.24, 4.94, 7.29], [4.77, 0.14, 4.02], [10.13, 5.5, 9.5], [9.37, 0.96, 6.28], [4.69, 4.47, 0.81], [9.01, 1.41, 1.01], [3.58, 6.28, 9.87], [5.99, 2.07, 9.97]], "Si": [[5.01, 3.05, 4.96], [0.26, 8.71, 9.07], [9.38, 6.57, 8.54], [6.91, 6.21, 9.42], [0.33, 4.29, 5.92], [6.67, 1.04, 8.92], [0.33, 8.53, 3.79], [10.27, 2.34, 10.43], [7.86, 8.71, 10.25], [5.54, 8.76, 8.44], [3.75, 10.31, 7.96], [5.85, 6.32, 4.33], [1.32, 6.65, 7.42], [9.63, 9.8, 6.46], [9.71, 5.97, 3.25], [4.36, 4.95, 2.34], [2.85, 7.7, 9.8], [7.86, 8.62, 3.24], [7.07, 5.09, 1.8], [3.44, 0.41, 4.95], [7.73, 0.27, 1.1], [2.41, 1.73, 1.7], [6.27, 0.77, 3.71], [9.09, 2.17, 7.43], [4.0, 8.09, 6.1], [9.57, 5.35, 0.54], [5.66, 2.24, 1.08], [2.64, 3.31, 4.14], [2.64, 6.4, 4.81], [2.97, 2.26, 9.87], [1.73, 6.76, 2.04], [0.93, 0.58, 8.78], [6.86, 8.93, 5.6], [4.29, 4.85, 9.75], [1.48, 9.51, 1.19], [8.62, 2.95, 1.94]], "Zr": [[2.88, 3.43, 6.96], [8.46, 6.67, 5.88], [0.4, 1.4, 4.4], [6.69, 4.16, 7.37], [8.18, 3.64, 4.61]]}}, "density": {"method": "The volume that VASP's r²SCAN+rVV10 gave after the learned potential's quench.", "known_error": "It was 4% from the measured density (root mean square) in 45 oxide glasses and dense films.", "g_per_cm3": 3.35}, "thermal_conductivity": {"method": "Calculated by the harmonic theory of Allen and Feldman, in r²SCAN+rVV10 without spin, by our plane-wave PAW DFT code. That relaxed the cell's atoms again at its volume, to 0.003 eV/Å, and found its force constants by perturbation theory, at 500 eV and Γ. They were interpolated to 4×4×4 wavevectors, with the long-ranged forces of the Born charges. A mode's diffusivity sums its couplings to the others by the heat flux, and we gave that sum's delta function a Gaussian's standard deviation of 1.7 meV, which is four spacings of the lower half of the modes. The modes have Bose–Einstein statistics, and the structure is frozen at every temperature. Anharmonicity, the long free paths of sound waves, any electrons' heat and a film's interfaces are left out.", "known_error": "It usually reads low, and it failed its check on films. For about 55 bulk oxide glasses at room temperature, it gave a median 0.8 of the measured value, and 0.65 to 1.1 for eight in ten. About a quarter of those were measured as diffusivities, which we multiplied by our own heat capacities. For 19 oxide and nitride films the median was 0.8 too, but that range was 0.5 to 1.6, and it predicted the changes between one laboratory's films no better than assuming none. In–Zn and In–Ga–Zn oxides read 0.45 to 0.75, and no oxide of Hf or Zr could be checked. Other temperatures are nearly unchecked, and the cold values can be much lower still, as Si₃N₄'s was at 100 K.", "cautions": ["Some of these results are doubtful; see the notes after them."], "at_300_k_w_per_m_k": 1.24, "along_x_y_and_z_at_300_k_w_per_m_k": [1.28, 1.24, 1.21], "by_temperature_w_per_m_k": {"100 K": 0.464, "150 K": 0.743, "200 K": 0.958, "250 K": 1.12, "300 K": 1.24, "400 K": 1.41, "500 K": 1.51, "600 K": 1.57}, "notes_on_the_results": {"cautions": ["In this cell, halving or doubling the Gaussian changes the value at 100 K by 11%."]}}, "dielectric_response": {"method": "Perturbation theory in r²SCAN+rVV10 by our DFT code, on a shifted 2×2×2 mesh, with the ions' part from the harmonic modes at Γ. One soft mode can dominate that part in a cell.", "known_error": "These weren't themselves checked against measurements. In 356 oxide cells both constants were a median 2% above those of a method in VASP, whose static constant erred by about 25% against measured oxides. That one was 1.6 to 1.8 times too high for five of nine films with much La or Zr, and only 0.4 to 0.6 of the four highest measured constants, those of Nb₂O₅, SrTa₂O₆, LaLuO₃ and a bismuth borate.", "electronic_dielectric_constant": 4.17, "static_dielectric_constant": 10.3, "mean_born_charges_e": {"N": -2.51, "O": -2.15, "Si": 3.37, "Zr": 4.42}}, "run_times": ["r²SCAN+rVV10 relaxation, perturbation theory with a field and Allen–Feldman sums in our DFT code (100 atoms): 366 s on 16 vCPUs (AMD EPYC)."]}